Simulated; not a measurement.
{"formula": "PuNbO4", "space_group": "C2/c", "property": "electric field gradients and quadrupole couplings", "method": {"name": "r²SCAN+U (U = 1 eV on Pu)", "program": "dft", "known_error": "In our tests on 74 crystals, none a known magnet or with a U, 83 quadrupole couplings lay typically 10% from the measured ones, but small ones can be far off, and in four salts with nearly degenerate d orbitals Fe's Mössbauer splittings were mostly 1.6 to 3 times too large."}, "notes": ["The gradients are for atoms at rest. Vzz is the tensor's principal value of largest size. A coupling is the size of eQVzz/h, for the isotope's tabulated quadrupole moment Q (Stone, IAEA, INDC(NDS)-0833, 2021). A site's number counts its element's sites in the structure's order.", "Spin–orbit coupling is left out, which can move the gradients at and beside Pu. In our tests it moved some heavy elements' by next to nothing, and Bi's in Bi₂Se₃ by over half.", "The gradients are those of the magnetic state, whose order, uneven filling of the orbitals or slight distortion can give a site a gradient or an asymmetry that the structure's symmetry forbids. Where it makes a site's atoms differ, the largest is given. An NQR line leaves out the hyperfine field of that order, which would split it.", "The remaining notes are on the crystal's structure and ground state.", "With spin–orbit coupling a gap in r²SCAN+U is usually too narrow, so it needn't be nearer the real one than the gap without.", "r²SCAN+U can choose the wrong magnetic order, or give one to a crystal that really has none."], "caution": "The crystal's structure or ground state is in some doubt; see the notes after the results.", "structure": {"cell": {"a": 7.257, "b": 11.282, "c": 5.162, "beta": 131.18}, "sites": [["Pu", "4e", 0, 0.1307, 0.25], ["Nb", "4e", 0, 0.6042, 0.25], ["O", "8f", 0.1516, 0.2918, 0.6611], ["O", "8f", 0.2377, 0.4688, 0.1936]], "relaxed_in": "r²SCAN+U (U = 1 eV on Pu)", "starting_structure": "a calculated one, made by putting other elements into a structure from the Materials Project or the Crystallography Open Database and relaxing it with the learned potential PET-OMat"}, "values": {"sites": {"Pu": {"Vzz_1e21_V_per_m2": null}, "Nb": {"Vzz_1e21_V_per_m2": -10.0, "asymmetry": 0.11, "Vzz_axis": "at 68° to its shortest bond (to O)", "isotope": "93Nb", "quadrupole_coupling_size_MHz": 77.4, "highest_NQR_line_MHz": 12.9}, "O1": {"Vzz_1e21_V_per_m2": -1.37, "asymmetry": 0.71, "isotope": "17O", "quadrupole_coupling_size_MHz": 0.848, "highest_NQR_line_MHz": 0.235}, "O2": {"Vzz_1e21_V_per_m2": -2.01, "asymmetry": 0.77, "isotope": "17O", "quadrupole_coupling_size_MHz": 1.25, "highest_NQR_line_MHz": 0.342}}}, "ground_state": {"method": "r²SCAN+U", "program": "dft", "energy_above_hull_meV_per_atom": 0, "magnetic_order": "antiferromagnetic"}, "notes_on_the_results": {"notes": ["In 10²¹ V/m², Vzz comes out as +18.0 (asymmetry 0.53) at Pu. That isn't given as a value, since the f shell may be partly filled, and this calculation can't be relied on for which of its orbitals are filled.", "By Löwdin's projections, Nb's d orbitals hold 3.08 electrons, and dxy + dx²−y² − (dxz + dyz)/2 − dz² is −0.06, with z along the axis of Vzz. These counts move charge from anions to cations, so they compare only between sites with like neighbours, and to about 0.03 electron. A positive imbalance makes Vzz more positive, but uneven p orbitals, which aren't counted, often outweigh it.", "The remaining notes are on the crystal's structure and ground state.", "The ground state's moments on plutonium are the spins alone, without the orbital moments that spin–orbit coupling brings. The real moments on plutonium, and their order, may be quite different, or they may vanish.", "The electrons with a U may settle in several states, and this is the lowest that a search found in this cell."]}, "run_times": {"this_property": ["r²SCAN+U single point with electric field gradients (12 atoms, 245 k-points, spin-polarised): 24 s on 16 vCPUs (AMD EPYC).", "r²SCAN+U single point (12 atoms, 245 k-points, spin-polarised): 38 s on 16 vCPUs (AMD EPYC).", "Together these used 17 vCPU-minutes."]}}